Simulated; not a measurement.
{"formula": "Y2MgIr3Ge4", "space_group": "P-4m2", "property": "Bader charges", "method": {"name": "r²SCAN, with Bader's analysis of the density", "program": "our DFT code", "known_error": "In our tests on over 100 crystals, our DFT code's and VASP's mean charges of an element differed by 0.01 e in the median, and by about 0.3 e at most, in perchlorates, where our DFT code's match a calculation with all the electrons."}, "notes": ["Sites are numbered by element in the order of the structure's list, and are given only where an element's atoms differ by 0.05 e or more.", "A Bader charge is not an oxidation state: in a salt it's usually smaller, and in an alloy it also counts how the atoms share the space.", "Our own script averages the atoms' charges, and gives any maximum of the density on a bond between two like atoms of a non-metal or metalloid to those atoms.", "Electrons between the atoms, as in an electride, count as an atom's unless the density has a maximum there.", "The values leave out spin–orbit coupling."], "structure": {"cell": {"a": 4.185, "c": 10.461}, "sites": [["Y", "2g", 0, 0.5, 0.2614], ["Mg", "1a", 0, 0, 0], ["Ir", "1b", 0.5, 0.5, 0], ["Ir", "2g", 0, 0.5, 0.624], ["Ge", "1c", 0.5, 0.5, 0.5], ["Ge", "1d", 0, 0, 0.5], ["Ge", "2g", 0, 0.5, 0.8543]], "relaxed_in": "r²SCAN", "starting_structure": "a calculated one from the Alexandria database"}, "values": {"mean_charges_e": {"Y": 1.79, "Mg": 1.59, "Ir": -1.5, "Ge": -0.17}, "charges_of_unlike_sites_e": {"Ge1": 0.33, "Ge2": 0.36, "Ge3": -0.67}, "mean_basin_volumes_Å3": {"Y": 15.6, "Mg": 5.6, "Ir": 24.8, "Ge": 18.0}}, "ground_state": {"method": "r²SCAN", "program": "our DFT code", "energy_above_hull_meV_per_atom": 91, "magnetic_order": "none"}, "run_times": {"this_property": ["Our DFT code, r²SCAN single point with Bader charges (10 atoms, 486 k-points): 78 s on 4 vCPUs (Intel Xeon)."]}}